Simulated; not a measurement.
{"formula": "FrLiTe", "space_group": "P4/nmm", "property": "refractive index and optical absorption", "method": {"name": "r²SCAN with spin–orbit coupling, by independent particles, with the shift that would give HSE06's gap without the coupling, and without excitons, local fields or phonons", "program": "dft", "known_error": "In our tests it missed 15 measured gaps of compounds of Tl, Pb or Bi by 0.4 eV on average, mostly too low, and eight refractive indices were 4% too high."}, "notes": ["Each transition is smeared by 0.1 eV, which limits how well an onset is placed.", "The onsets share the error of HSE06's gap. In our tests on 150 semiconductors to which it gave 1 to 4 eV, HSE06 missed the measured gap by 0.3 eV on average, and was up to about 1 eV too narrow in ionic ones.", "The remaining notes are on the crystal's structure and ground state.", "Nearly all the compounds of Fr from which the hull is built are copies of like elements' compounds, so a missing competing phase is likelier than usual.", "The gap in r²SCAN+rVV10 is typically 20 to 30% too narrow, by our tests.", "With spin–orbit coupling a gap in r²SCAN+rVV10 is usually too narrow, so it needn't be nearer the real one than the gap without."], "structure": {"origin_choice": 2, "cell": {"a": 5.036, "c": 8.423}, "sites": [["Fr", "2c", 0.25, 0.25, 0.3466], ["Li", "2a", 0.75, 0.25, 0], ["Te", "2c", 0.25, 0.25, 0.8303]], "relaxed_in": "r²SCAN+rVV10", "starting_structure": "a guess, made by putting other elements into another crystal's structure, with its cell estimated from like compounds, by learned potentials and a fit to DFT's volumes"}, "values": {"refractive_index_at_long_wavelengths": 2.21, "electronic_permittivity": 4.89, "refractive_index_at_589_nm": 2.39, "refractive_index_at_589_nm_by_polarisation": {"across c": 2.4, "along c": 2.36}, "birefringence_at_long_wavelengths": 0.02, "birefringence_at_589_nm": 0.035, "abbe_number": null, "onset_of_direct_absorption_at_1_per_μm_eV": 2.55, "onset_above_band_gap_eV": 0.17, "onset_of_direct_absorption_at_10_per_μm_eV": 3.36, "direct_absorption_at_589_nm_per_μm": 0, "efficiency_of_an_ideal_solar_cell_0.5_μm_thick_by_direct_absorption_percent": 10.7}, "ground_state": {"method": "r²SCAN+rVV10", "program": "dft", "energy_above_hull_meV_per_atom": 0, "magnetic_order": "none"}, "notes_on_the_results": {"notes": ["Every transition is moved up by 0.18 eV, which without the coupling would make the least direct gap 2.75 eV, as in HSE06. The coupling narrows r²SCAN's least direct gap by 0.27 eV, to 2.30 eV, which the shift makes 2.48 eV. It narrows r²SCAN's band gap by 0.28 eV, and the same change turns the 2.66 eV in HSE06 into 2.38 eV.", "Some polarisation reaches 1 per μm at 2.52 eV, and at 2.66 eV all of them do, a spread of 0.14 eV. By axis, it is first reached at 2.52 eV across c and 2.66 eV along c.", "Up to 9 eV, the mean ε₂, smoothed by 0.1 eV, has a peak of 8.9 at 5.3 eV.", "The mean index rises by 0.2072 from 656 to 486 nm, for an Abbe number of 6.7, which doesn't count, since the crystal absorbs at or near those wavelengths.", "Sunlight (AM1.5G) offers 7.8 mA/cm² above the band gap of 2.38 eV, of which a film 500 nm thick on a mirror, with no reflection at its front, absorbs 5.6 by direct transitions. With only the radiative loss of a perfect absorber with that gap, a film's efficiency would be 10.7%.", "Without the coupling, by the same functional and shift, absorption would reach 1 per μm at 2.77 eV, which is 0.11 eV above its band gap of 2.66 eV; the spread between polarisations would be 0.21 eV; the index at 589 nm would be 2.36; a film's efficiency would be 7.1%."]}, "run_times": {"this_property": ["r²SCAN single point, 2 runs (6 atoms): 12 s (75 k-points) and 14 s (192 k-points) on 4 vCPUs (Intel Xeon).", "r²SCAN single point with band energies, 2 runs (6 atoms, 75 k-points): 8 s (bands at 6 k-points) and 14 s (bands at 40 k-points) on 4 vCPUs (Intel Xeon).", "HSE06 single point with band energies (6 atoms, 75 k-points, bands at 4 k-points): 18 s on 16 vCPUs (Intel Xeon).", "r²SCAN+SOC single point with band energies (6 atoms, 75 k-points, with a search for the band edges over many further k-points): 70 s on 16 vCPUs (Intel Xeon).", "r²SCAN+SOC single point with independent-particle optics (6 atoms, 64 k-points, 8,000-point k-mesh for the optics, 74 empty bands): 43 min on 16 vCPUs (Intel Xeon).", "r²SCAN single point with independent-particle optics (6 atoms, 64 k-points, 8,000-point k-mesh for the optics, 37 empty bands): 2.7 min on 16 vCPUs (Intel Xeon).", "r²SCAN single point with independent-particle optics (6 atoms, 72 k-points, 37 empty bands, k·p interpolation between the k-points): 2.9 min on 4 vCPUs (Intel Xeon).", "Together these used 13 vCPU-hours."]}}